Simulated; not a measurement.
{"material": "amorphous PrYO₃ on 4H-SiC", "family": "amorphous insulators on GaN and silicon carbide", "design": {"channel": "4H-SiC", "host": "Y", "guest": "Pr", "share": 0.5, "nitrogen": 0}, "what": "one periodic stack of amorphous PrYO₃ and 4H-SiC(0001), with two interfaces", "formula": "Pr18Y18C120H24O66Si120", "method": "Quenched from the melt with the learned potential PET-MAD, and partly relaxed in r²SCAN (our DFT code) with the channel's inner planes held. The barriers use this stack's line-up, HSE06 edges for the channel, and dielectric-dependent PBE0 edges for the vibrating glass. The channel is two mirrored halves, whose backs are capped with hydrogen and face each other across a gap.", "check_against_measurements": {"summary": "Barriers for holes were compared with 18 photoemission values from three groups, mostly of simple oxides on GaN. A change of insulator within one group's values was 0.63 eV off, against 1.03 eV for predicting no change, but among the metal oxides alone it was hardly better than predicting no change. Barriers for electrons failed the same check (1.6 eV off, no better than no change), and oxynitrides, the interface's own dipole and the other properties are unchecked.", "properties": {"barrier for holes": {"bar": "missed, with an error in a change of 0.63 eV, where 0.5 was allowed and predicting no change gives 1.03", "least_change_taken_as_resolved": "0.65 eV"}}, "failed": {"barrier for electrons": "an error in a change of 1.63 eV, against a bar of 0.50 and 1.60 for predicting no change"}}, "known_limit": "Against 12 measured cases on GaN and SiC, ten of this method's conduction edges were within about 0.8 eV, as often high as low. MgO's was about 3 eV too low, and that of an oxide of Al and Ti 1.5 eV too high. So a change in the barrier for electrons between insulators was no better than predicting none. Where our DFT code holds a lanthanide's 4f shell in the core, it uses pslibrary's PAW files with an added f projector. That projector was set by agreement with VASP, so a repeat in VASP isn't wholly independent.", "caveats": ["The learned potential treated Pr as La. DFT has Pr with its 4f shell in the core, so the edges leave out any 4f levels.", "By our own rule, a cell is partly crystallised if its cations' strongest Bragg peak is over half a perfect crystal's. Glassy ones have 0.15 to 0.4 of it, and some lie between.", "The hybrid's gaps of these glasses can miss those of real films by about 2 eV either way. Silica's is 9.9 eV against a measured 8.9 (Afanas'ev and Stesmans, 2000), and MgO's barriers on GaN are 2.3 eV for holes and 0.1 for electrons, against a measured 1.2 and 2.8 (Supardan and colleagues, 2019)."], "quench_ps": 13.8, "partly_crystallised": false, "strongest_bragg_peak_of_the_cations": 0.363, "barriers_ev": {"electrons": 0.072, "holes": 2.171}, "r2scan_gap_at_one_k_point_ev": 1.04, "largest_force_left_ev_angstrom": 0.099, "structure_from_learned_potential": {"lattice_angstrom": [[9.228, 5.328, 0.0], [-9.228, 5.328, 0.0], [0.0, 0.0, 46.664]], "sites_fractional": [["Si", 0.9976, 0.4956, 0.5879], ["Si", 0.1655, 0.834, 0.5871], ["Si", 0.9994, 0.0015, 0.5886], ["Si", 0.1692, 0.3355, 0.5875], ["Si", 0.3248, 0.6625, 0.587], ["Si", 0.333, 0.1711, 0.5869], ["Si", 0.5036, 0.505, 0.587], ["Si", 0.6624, 0.8372, 0.5874], ["Si", 0.4966, 0.0025, 0.5872], ["Si", 0.6651, 0.339, 0.5871], ["Si", 0.838, 0.6683, 0.5882], ["Si", 0.8266, 0.1671, 0.5865], ["C", 0.1616, 0.6654, 0.5736], ["C", 0.3313, 0.0021, 0.574], ["C", 0.1645, 0.1671, 0.574], ["C", 0.3345, 0.5012, 0.5739], ["C", 0.4952, 0.8334, 0.5742], ["C", 0.499, 0.337, 0.5734], ["C", 0.6708, 0.6723, 0.5749], ["C", 0.8316, 0.0008, 0.5746], ["C", 0.6623, 0.1691, 0.5735], ["C", 0.8342, 0.502, 0.574], ["C", 0.9995, 0.8358, 0.5744], ["C", 0.9995, 0.3316, 0.5742], ["Si", 0.1655, 0.6663, 0.5333], ["Si", 0.333, 0.0003, 0.5334], ["Si", 0.166, 0.1666, 0.5334], ["Si", 0.3334, 0.4999, 0.5333], ["Si", 0.4991, 0.8334, 0.5334], ["Si", 0.4997, 0.3339, 0.5332], ["Si", 0.6677, 0.6678, 0.5336], ["Si", 0.8332, 0.9999, 0.5336], ["Si", 0.6657, 0.1671, 0.5332], ["Si", 0.8337, 0.5006, 0.5335], ["Si", 0.9997, 0.8337, 0.5336], ["Si", 0.0001, 0.3331, 0.5335], ["C", 0.1667, 0.5, 0.5199], ["C", 0.3333, 0.8333, 0.5199], ["C", 0.1667, 1.0, 0.5199], ["C", 0.3333, 0.3333, 0.5199], ["C", 0.5, 0.6667, 0.5199], ["C", 0.5, 0.1667, 0.5199], ["C", 0.6667, 0.5, 0.5199], ["C", 0.8333, 0.8333, 0.5199], ["C", 0.6667, 1.0, 0.5199], ["C", 0.8333, 0.3333, 0.5199], ["C", 0.0, 0.6667, 0.5199], ["C", 0.0, 0.1667, 0.5199], ["Si", 0.1667, 0.5, 0.4793], ["Si", 0.3333, 0.8333, 0.4793], ["Si", 0.1667, 1.0, 0.4793], ["Si", 0.3333, 0.3333, 0.4793], ["Si", 0.5, 0.6667, 0.4793], ["Si", 0.5, 0.1667, 0.4793], ["Si", 0.6667, 0.5, 0.4793], ["Si", 0.8333, 0.8333, 0.4793], ["Si", 0.6667, 1.0, 0.4793], ["Si", 0.8333, 0.3333, 0.4793], ["Si", 0.0, 0.6667, 0.4793], ["Si", 0.0, 0.1667, 0.4793], ["C", 0.1667, 0.6667, 0.4658], ["C", 0.3333, 0.0, 0.4658], ["C", 0.1667, 0.1667, 0.4658], ["C", 0.3333, 0.5, 0.4658], ["C", 0.5, 0.8333, 0.4658], ["C", 0.5, 0.3333, 0.4658], ["C", 0.6667, 0.6667, 0.4658], ["C", 0.8333, 0.0, 0.4658], ["C", 0.6667, 0.1667, 0.4658], ["C", 0.8333, 0.5, 0.4658], ["C", 0.0, 0.8333, 0.4658], ["C", 0.0, 0.3333, 0.4658], ["Si", 0.1667, 0.6667, 0.4254], ["Si", 0.3333, 0.0, 0.4254], ["Si", 0.1667, 0.1667, 0.4254], ["Si", 0.3333, 0.5, 0.4254], ["Si", 0.5, 0.8333, 0.4254], ["Si", 0.5, 0.3333, 0.4254], ["Si", 0.6667, 0.6667, 0.4254], ["Si", 0.8333, 0.0, 0.4254], ["Si", 0.6667, 0.1667, 0.4254], ["Si", 0.8333, 0.5, 0.4254], ["Si", 0.0, 0.8333, 0.4254], ["Si", 0.0, 0.3333, 0.4254], ["C", 1.0, 0.5, 0.412], ["C", 0.1667, 0.8333, 0.412], ["C", 0.0, 0.0, 0.412], ["C", 0.1667, 0.3333, 0.412], ["C", 0.3333, 0.6667, 0.412], ["C", 0.3333, 0.1667, 0.412], ["C", 0.5, 0.5, 0.412], ["C", 0.6667, 0.8333, 0.412], ["C", 0.5, 1.0, 0.412], ["C", 0.6667, 0.3333, 0.412], ["C", 0.8333, 0.6667, 0.412], ["C", 0.8333, 0.1667, 0.412], ["Si", 1.0, 0.5, 0.3714], ["Si", 0.1667, 0.8333, 0.3714], ["Si", 0.0, 0.0, 0.3714], ["Si", 0.1667, 0.3333, 0.3714], ["Si", 0.3333, 0.6667, 0.3714], ["Si", 0.3333, 0.1667, 0.3714], ["Si", 0.5, 0.5, 0.3714], ["Si", 0.6667, 0.8333, 0.3714], ["Si", 0.5, 1.0, 0.3714], ["Si", 0.6667, 0.3333, 0.3714], ["Si", 0.8333, 0.6667, 0.3714], ["Si", 0.8333, 0.1667, 0.3714], ["C", 0.1667, 0.6667, 0.3579], ["C", 0.3333, 0.0, 0.3579], ["C", 0.1667, 0.1667, 0.3579], ["C", 0.3333, 0.5, 0.3579], ["C", 0.5, 0.8333, 0.3579], ["C", 0.5, 0.3333, 0.3579], ["C", 0.6667, 0.6667, 0.3579], ["C", 0.8333, 0.0, 0.3579], ["C", 0.6667, 0.1667, 0.3579], ["C", 0.8333, 0.5, 0.3579], ["C", 0.0, 0.8333, 0.3579], ["C", 0.0, 0.3333, 0.3579], ["H", 0.1667, 0.6667, 0.335], ["H", 0.3333, 0.0, 0.335], ["H", 0.1667, 0.1667, 0.335], ["H", 0.3333, 0.5, 0.335], ["H", 0.5, 0.8333, 0.335], ["H", 0.5, 0.3333, 0.335], ["H", 0.6667, 0.6667, 0.335], ["H", 0.8333, 0.0, 0.335], ["H", 0.6667, 0.1667, 0.335], ["H", 0.8333, 0.5, 0.335], ["H", 0.0, 0.8333, 0.335], ["H", 0.0, 0.3333, 0.335], ["Si", 0.9975, 0.4981, 0.9989], ["Si", 0.1662, 0.8363, 0.9991], ["Si", 0.0032, 0.0012, 0.9977], ["Si", 0.1692, 0.3355, 0.0001], ["Si", 0.3362, 0.6679, 0.999], ["Si", 0.3383, 0.1684, 0.9995], ["Si", 0.5006, 0.5026, 0.9993], ["Si", 0.6695, 0.8342, 0.9985], ["Si", 0.4961, 0.9963, 0.9998], ["Si", 0.6688, 0.3319, 0.0065], ["Si", 0.8311, 0.6649, 0.9999], ["Si", 0.8364, 0.1655, 0.0006], ["C", 0.1666, 0.6668, 0.0121], ["C", 0.3335, 0.0008, 0.0138], ["C", 0.1692, 0.1672, 0.0126], ["C", 0.3352, 0.5015, 0.0135], ["C", 0.5021, 0.8332, 0.0133], ["C", 0.5017, 0.3362, 0.0141], ["C", 0.6662, 0.6672, 0.0133], ["C", 0.8363, 0.9994, 0.0131], ["C", 0.6668, 0.1624, 0.014], ["C", 0.8355, 0.5016, 0.0146], ["C", 0.9985, 0.8332, 0.0128], ["C", 0.001, 0.3338, 0.0137], ["Si", 0.1668, 0.6667, 0.0531], ["Si", 0.3329, 0.9998, 0.0538], ["Si", 0.1666, 0.1661, 0.0534], ["Si", 0.3339, 0.5006, 0.0538], ["Si", 0.5003, 0.833, 0.0536], ["Si", 0.4999, 0.334, 0.0545], ["Si", 0.6664, 0.6672, 0.0536], ["Si", 0.8342, 0.9995, 0.0535], ["Si", 0.6665, 0.1655, 0.0546], ["Si", 0.8342, 0.5008, 0.0547], ["Si", 0.9997, 0.8337, 0.0534], ["Si", 0.0005, 0.3336, 0.0539], ["C", 0.1667, 0.5, 0.0673], ["C", 0.3333, 0.8333, 0.0673], ["C", 0.1667, 1.0, 0.0673], ["C", 0.3333, 0.3333, 0.0673], ["C", 0.5, 0.6667, 0.0673], ["C", 0.5, 0.1667, 0.0673], ["C", 0.6667, 0.5, 0.0673], ["C", 0.8333, 0.8333, 0.0673], ["C", 0.6667, 1.0, 0.0673], ["C", 0.8333, 0.3333, 0.0673], ["C", 0.0, 0.6667, 0.0673], ["C", 0.0, 0.1667, 0.0673], ["Si", 0.1667, 0.5, 0.1079], ["Si", 0.3333, 0.8333, 0.1079], ["Si", 0.1667, 1.0, 0.1079], ["Si", 0.3333, 0.3333, 0.1079], ["Si", 0.5, 0.6667, 0.1079], ["Si", 0.5, 0.1667, 0.1079], ["Si", 0.6667, 0.5, 0.1079], ["Si", 0.8333, 0.8333, 0.1079], ["Si", 0.6667, 1.0, 0.1079], ["Si", 0.8333, 0.3333, 0.1079], ["Si", 0.0, 0.6667, 0.1079], ["Si", 0.0, 0.1667, 0.1079], ["C", 0.1667, 0.6667, 0.1214], ["C", 0.3333, 0.0, 0.1214], ["C", 0.1667, 0.1667, 0.1214], ["C", 0.3333, 0.5, 0.1214], ["C", 0.5, 0.8333, 0.1214], ["C", 0.5, 0.3333, 0.1214], ["C", 0.6667, 0.6667, 0.1214], ["C", 0.8333, 0.0, 0.1214], ["C", 0.6667, 0.1667, 0.1214], ["C", 0.8333, 0.5, 0.1214], ["C", 0.0, 0.8333, 0.1214], ["C", 0.0, 0.3333, 0.1214], ["Si", 0.1667, 0.6667, 0.1619], ["Si", 0.3333, 0.0, 0.1619], ["Si", 0.1667, 0.1667, 0.1619], ["Si", 0.3333, 0.5, 0.1619], ["Si", 0.5, 0.8333, 0.1619], ["Si", 0.5, 0.3333, 0.1619], ["Si", 0.6667, 0.6667, 0.1619], ["Si", 0.8333, 0.0, 0.1619], ["Si", 0.6667, 0.1667, 0.1619], ["Si", 0.8333, 0.5, 0.1619], ["Si", 0.0, 0.8333, 0.1619], ["Si", 0.0, 0.3333, 0.1619], ["C", 1.0, 0.5, 0.1752], ["C", 0.1667, 0.8333, 0.1752], ["C", 0.0, 0.0, 0.1752], ["C", 0.1667, 0.3333, 0.1752], ["C", 0.3333, 0.6667, 0.1752], ["C", 0.3333, 0.1667, 0.1752], ["C", 0.5, 0.5, 0.1752], ["C", 0.6667, 0.8333, 0.1752], ["C", 0.5, 1.0, 0.1752], ["C", 0.6667, 0.3333, 0.1752], ["C", 0.8333, 0.6667, 0.1752], ["C", 0.8333, 0.1667, 0.1752], ["Si", 1.0, 0.5, 0.2158], ["Si", 0.1667, 0.8333, 0.2158], ["Si", 0.0, 0.0, 0.2158], ["Si", 0.1667, 0.3333, 0.2158], ["Si", 0.3333, 0.6667, 0.2158], ["Si", 0.3333, 0.1667, 0.2158], ["Si", 0.5, 0.5, 0.2158], ["Si", 0.6667, 0.8333, 0.2158], ["Si", 0.5, 1.0, 0.2158], ["Si", 0.6667, 0.3333, 0.2158], ["Si", 0.8333, 0.6667, 0.2158], ["Si", 0.8333, 0.1667, 0.2158], ["C", 0.1667, 0.6667, 0.2293], ["C", 0.3333, 0.0, 0.2293], ["C", 0.1667, 0.1667, 0.2293], ["C", 0.3333, 0.5, 0.2293], ["C", 0.5, 0.8333, 0.2293], ["C", 0.5, 0.3333, 0.2293], ["C", 0.6667, 0.6667, 0.2293], ["C", 0.8333, 0.0, 0.2293], ["C", 0.6667, 0.1667, 0.2293], ["C", 0.8333, 0.5, 0.2293], ["C", 0.0, 0.8333, 0.2293], ["C", 0.0, 0.3333, 0.2293], ["H", 0.1667, 0.6667, 0.2523], ["H", 0.3333, 0.0, 0.2523], ["H", 0.1667, 0.1667, 0.2523], ["H", 0.3333, 0.5, 0.2523], ["H", 0.5, 0.8333, 0.2523], ["H", 0.5, 0.3333, 0.2523], ["H", 0.6667, 0.6667, 0.2523], ["H", 0.8333, 0.0, 0.2523], ["H", 0.6667, 0.1667, 0.2523], ["H", 0.8333, 0.5, 0.2523], ["H", 0.0, 0.8333, 0.2523], ["H", 0.0, 0.3333, 0.2523], ["O", 0.8409, 0.1873, 0.68], ["O", 0.0518, 0.0216, 0.8837], ["Pr", 0.3472, 0.6324, 0.8506], ["Pr", 0.3663, 0.3681, 0.6565], ["O", 0.5861, 0.776, 0.7347], ["Pr", 0.6909, 0.6326, 0.7312], ["O", 0.3625, 0.1855, 0.9653], ["O", 0.4744, 0.2864, 0.9084], ["O", 0.2537, 0.889, 0.8105], ["O", 0.4151, 0.1963, 0.7904], ["O", 0.8832, 0.3536, 0.785], ["Y", 0.1577, 0.2283, 0.7245], ["O", 0.4749, 0.6338, 0.6744], ["O", 0.81, 0.1619, 0.6213], ["Y", 0.4491, 0.8108, 0.6485], ["O", 0.8342, 0.163, 0.9658], ["O", 0.4929, 0.0012, 0.6228], ["O", 0.6634, 0.3502, 0.6217], ["O", 0.6482, 0.839, 0.6236], ["O", 0.8991, 0.1725, 0.8353], ["Y", 0.7386, 0.9672, 0.7064], ["Pr", 0.8543, 0.8097, 0.9281], ["O", 0.6751, 0.6923, 0.8417], ["Pr", 0.1671, 0.9963, 0.7804], ["Pr", 0.6463, 0.3988, 0.9443], ["O", 0.7562, 0.9281, 0.9035], ["O", 0.3518, 0.0665, 0.8618], ["O", 0.7934, 0.8076, 0.69], ["Pr", 0.1159, 0.8805, 0.8547], ["O", 0.7275, 0.8752, 0.7921], ["Y", 0.4661, 0.0635, 0.8228], ["O", 0.518, 0.8877, 0.8373], ["O", 0.3054, 0.6498, 0.6215], ["O", 0.493, 0.9908, 0.9653], ["O", 0.8497, 0.6705, 0.6245], ["Y", 0.9076, 0.3452, 0.7138], ["Y", 0.3536, 0.613, 0.7155], ["O", 0.9933, 0.483, 0.6229], ["O", 0.099, 0.7903, 0.9045], ["O", 0.4591, 0.5871, 0.8909], ["Y", 0.2005, 0.0133, 0.6534], ["O", 0.7565, 0.5671, 0.907], ["Pr", 0.578, 0.4856, 0.8679], ["Pr", 0.645, 0.1953, 0.6543], ["O", 0.145, 0.2103, 0.7729], ["O", 0.6592, 0.2696, 0.8461], ["Pr", 0.7407, 0.9277, 0.8539], ["Y", 0.6615, 0.0036, 0.9358], ["Pr", 0.2129, 0.1127, 0.9261], ["Y", 0.9965, 0.3301, 0.9371], ["Y", 0.5493, 0.1532, 0.8873], ["O", 0.9164, 0.6033, 0.8455], ["Y", 0.9887, 0.1856, 0.647], ["Y", 0.3436, 0.5092, 0.9316], ["Pr", 0.6554, 0.3073, 0.7711], ["O", 0.6376, 0.5292, 0.7777], ["Y", 0.6944, 0.704, 0.6491], ["O", 0.1708, 0.3439, 0.9654], ["Pr", 0.4938, 0.8247, 0.7802], ["O", 0.6808, 0.8404, 0.9636], ["O", 0.6655, 0.2602, 0.7235], ["O", 0.1686, 0.8504, 0.9648], ["O", 0.7682, 0.2648, 0.9148], ["O", 0.5199, 0.5174, 0.6223], ["O", 0.003, 0.0065, 0.6244], ["O", 0.971, 0.4805, 0.9647], ["O", 0.3331, 0.1798, 0.6219], ["O", 0.6076, 0.0752, 0.7831], ["Pr", 0.8869, 0.123, 0.7849], ["O", 0.1974, 0.0165, 0.7293], ["O", 0.9339, 0.5598, 0.6965], ["O", 0.1608, 0.8339, 0.6223], ["O", 0.0886, 0.4603, 0.8579], ["O", 0.5456, 0.9574, 0.686], ["O", 0.8146, 0.6446, 0.9655], ["O", 0.0105, 0.0027, 0.9624], ["O", 0.345, 0.6708, 0.9641], ["O", 0.139, 0.4204, 0.7094], ["O", 0.3482, 0.4029, 0.841], ["O", 0.9094, 0.1396, 0.7334], ["Pr", 0.4228, 0.0441, 0.715], ["Y", 0.8059, 0.7273, 0.8027], ["O", 0.1865, 0.8311, 0.679], ["O", 0.4154, 0.1672, 0.676], ["O", 0.4713, 0.9452, 0.9079], ["Y", 0.0171, 0.645, 0.651], ["Pr", 0.3749, 0.407, 0.789], ["Pr", 0.9671, 0.5533, 0.8928], ["O", 0.1682, 0.5614, 0.9177], ["O", 0.9944, 0.9353, 0.8175], ["O", 0.3594, 0.6086, 0.8013], ["O", 0.1668, 0.2957, 0.9108], ["Pr", 0.1204, 0.2464, 0.8615], ["O", 0.9178, 0.75, 0.7551], ["O", 0.2885, 0.7725, 0.7352], ["O", 0.3915, 0.4398, 0.7327], ["Y", 0.2782, 0.7946, 0.9334], ["Y", 0.8904, 0.3857, 0.8312], ["Y", 0.0841, 0.7618, 0.7218], ["O", 0.1461, 0.1723, 0.6766], ["O", 0.1791, 0.3373, 0.623], ["O", 0.4998, 0.4963, 0.9642]]}, "structure_after_r2scan": {"lattice_angstrom": [[9.228, 5.328, 0.0], [-9.228, 5.328, 0.0], [0.0, 0.0, 46.664]], "sites_fractional": [["Si", 0.9989, 0.4965, 0.5877], ["Si", 0.1651, 0.8304, 0.5872], ["Si", 0.0008, 0.9994, 0.5882], ["Si", 0.1695, 0.3343, 0.5873], ["Si", 0.329, 0.6616, 0.5864], ["Si", 0.3329, 0.169, 0.5867], ["Si", 0.503, 0.5027, 0.5868], ["Si", 0.6634, 0.8364, 0.588], ["Si", 0.4959, 0.9983, 0.5874], ["Si", 0.6655, 0.3371, 0.5879], ["Si", 0.8349, 0.6669, 0.5884], ["Si", 0.8287, 0.1661, 0.5865], ["C", 0.1639, 0.6644, 0.5735], ["C", 0.3309, 0.9996, 0.5742], ["C", 0.1652, 0.1661, 0.5738], ["C", 0.3345, 0.4988, 0.5734], ["C", 0.4971, 0.8326, 0.5739], ["C", 0.4996, 0.3348, 0.5736], ["C", 0.6694, 0.6706, 0.5747], ["C", 0.833, 0.9998, 0.5746], ["C", 0.6626, 0.1669, 0.5741], ["C", 0.8338, 0.501, 0.5743], ["C", 0.9994, 0.833, 0.5745], ["C", 0.0002, 0.3318, 0.5742], ["Si", 0.1658, 0.6662, 0.5334], ["Si", 0.3329, 0.9998, 0.5335], ["Si", 0.1661, 0.1665, 0.5334], ["Si", 0.3334, 0.4993, 0.5332], ["Si", 0.4996, 0.8333, 0.5335], ["Si", 0.4999, 0.3335, 0.5333], ["Si", 0.6676, 0.6677, 0.5337], ["Si", 0.8334, 0.9996, 0.5337], ["Si", 0.6655, 0.1667, 0.5335], ["Si", 0.8335, 0.5004, 0.5337], ["Si", 0.9996, 0.8331, 0.5337], ["Si", 0.0003, 0.3332, 0.5335], ["C", 0.1667, 0.5, 0.5199], ["C", 0.3333, 0.8333, 0.5199], ["C", 0.1667, 1.0, 0.5199], ["C", 0.3333, 0.3333, 0.5199], ["C", 0.5, 0.6667, 0.5199], ["C", 0.5, 0.1667, 0.5199], ["C", 0.6667, 0.5, 0.5199], ["C", 0.8333, 0.8333, 0.5199], ["C", 0.6667, 1.0, 0.5199], ["C", 0.8333, 0.3333, 0.5199], ["C", 0.0, 0.6667, 0.5199], ["C", 0.0, 0.1667, 0.5199], ["Si", 0.1667, 0.5, 0.4793], ["Si", 0.3333, 0.8333, 0.4793], ["Si", 0.1667, 1.0, 0.4793], ["Si", 0.3333, 0.3333, 0.4793], ["Si", 0.5, 0.6667, 0.4793], ["Si", 0.5, 0.1667, 0.4793], ["Si", 0.6667, 0.5, 0.4793], ["Si", 0.8333, 0.8333, 0.4793], ["Si", 0.6667, 1.0, 0.4793], ["Si", 0.8333, 0.3333, 0.4793], ["Si", 0.0, 0.6667, 0.4793], ["Si", 0.0, 0.1667, 0.4793], ["C", 0.1667, 0.6667, 0.4658], ["C", 0.3333, 0.0, 0.4658], ["C", 0.1667, 0.1667, 0.4658], ["C", 0.3333, 0.5, 0.4658], ["C", 0.5, 0.8333, 0.4658], ["C", 0.5, 0.3333, 0.4658], ["C", 0.6667, 0.6667, 0.4658], ["C", 0.8333, 0.0, 0.4658], ["C", 0.6667, 0.1667, 0.4658], ["C", 0.8333, 0.5, 0.4658], ["C", 0.0, 0.8333, 0.4658], ["C", 0.0, 0.3333, 0.4658], ["Si", 0.1667, 0.6667, 0.4254], ["Si", 0.3333, 0.0, 0.4254], ["Si", 0.1667, 0.1667, 0.4254], ["Si", 0.3333, 0.5, 0.4254], ["Si", 0.5, 0.8333, 0.4254], ["Si", 0.5, 0.3333, 0.4254], ["Si", 0.6667, 0.6667, 0.4254], ["Si", 0.8333, 0.0, 0.4254], ["Si", 0.6667, 0.1667, 0.4254], ["Si", 0.8333, 0.5, 0.4254], ["Si", 0.0, 0.8333, 0.4254], ["Si", 0.0, 0.3333, 0.4254], ["C", 1.0, 0.5, 0.412], ["C", 0.1667, 0.8333, 0.412], ["C", 0.0, 0.0, 0.412], ["C", 0.1667, 0.3333, 0.412], ["C", 0.3333, 0.6667, 0.412], ["C", 0.3333, 0.1667, 0.412], ["C", 0.5, 0.5, 0.412], ["C", 0.6667, 0.8333, 0.412], ["C", 0.5, 1.0, 0.412], ["C", 0.6667, 0.3333, 0.412], ["C", 0.8333, 0.6667, 0.412], ["C", 0.8333, 0.1667, 0.412], ["Si", 1.0, 0.5, 0.3714], ["Si", 0.1667, 0.8333, 0.3714], ["Si", 0.0, 0.0, 0.3714], ["Si", 0.1667, 0.3333, 0.3714], ["Si", 0.3333, 0.6667, 0.3714], ["Si", 0.3333, 0.1667, 0.3714], ["Si", 0.5, 0.5, 0.3714], ["Si", 0.6667, 0.8333, 0.3714], ["Si", 0.5, 1.0, 0.3714], ["Si", 0.6667, 0.3333, 0.3714], ["Si", 0.8333, 0.6667, 0.3714], ["Si", 0.8333, 0.1667, 0.3714], ["C", 0.1667, 0.6667, 0.3579], ["C", 0.3333, 0.0, 0.3579], ["C", 0.1667, 0.1667, 0.3579], ["C", 0.3333, 0.5, 0.3579], ["C", 0.5, 0.8333, 0.3579], ["C", 0.5, 0.3333, 0.3579], ["C", 0.6667, 0.6667, 0.3579], ["C", 0.8333, 0.0, 0.3579], ["C", 0.6667, 0.1667, 0.3579], ["C", 0.8333, 0.5, 0.3579], ["C", 0.0, 0.8333, 0.3579], ["C", 0.0, 0.3333, 0.3579], ["H", 0.1667, 0.6667, 0.335], ["H", 0.3333, 0.0, 0.335], ["H", 0.1667, 0.1667, 0.335], ["H", 0.3333, 0.5, 0.335], ["H", 0.5, 0.8333, 0.335], ["H", 0.5, 0.3333, 0.335], ["H", 0.6667, 0.6667, 0.335], ["H", 0.8333, 0.0, 0.335], ["H", 0.6667, 0.1667, 0.335], ["H", 0.8333, 0.5, 0.335], ["H", 0.0, 0.8333, 0.335], ["H", 0.0, 0.3333, 0.335], ["Si", 0.9965, 0.4972, 0.9992], ["Si", 0.1647, 0.8354, 0.9988], ["Si", 0.0029, 0.001, 0.9979], ["Si", 0.1699, 0.3338, 0.9994], ["Si", 0.335, 0.6685, 0.9987], ["Si", 0.3413, 0.1668, 0.9997], ["Si", 0.5003, 0.5034, 0.9986], ["Si", 0.6687, 0.8321, 0.9988], ["Si", 0.4948, 0.9944, 0.9994], ["Si", 0.6676, 0.3318, 0.0102], ["Si", 0.831, 0.6671, 0.9997], ["Si", 0.8355, 0.1647, 0.9997], ["C", 0.1653, 0.6663, 0.0119], ["C", 0.3329, 0.9985, 0.0137], ["C", 0.1708, 0.1669, 0.0123], ["C", 0.3343, 0.5012, 0.0128], ["C", 0.5016, 0.8324, 0.0132], ["C", 0.5022, 0.337, 0.0141], ["C", 0.6657, 0.6661, 0.0133], ["C", 0.8357, 0.9997, 0.0127], ["C", 0.6662, 0.1632, 0.0132], ["C", 0.834, 0.5014, 0.0143], ["C", 0.9982, 0.8332, 0.0128], ["C", 0.001, 0.3324, 0.0129], ["Si", 0.1669, 0.6666, 0.053], ["Si", 0.3323, 0.9987, 0.0537], ["Si", 0.1668, 0.1658, 0.0531], ["Si", 0.3338, 0.5009, 0.0534], ["Si", 0.4997, 0.8324, 0.0534], ["Si", 0.4995, 0.3345, 0.055], ["Si", 0.6661, 0.6671, 0.0536], ["Si", 0.8344, 0.9997, 0.0533], ["Si", 0.6664, 0.1647, 0.0548], ["Si", 0.8343, 0.5014, 0.0551], ["Si", 0.9994, 0.8339, 0.0533], ["Si", 0.001, 0.3331, 0.0535], ["C", 0.1667, 0.5, 0.0673], ["C", 0.3333, 0.8333, 0.0673], ["C", 0.1667, 1.0, 0.0673], ["C", 0.3333, 0.3333, 0.0673], ["C", 0.5, 0.6667, 0.0673], ["C", 0.5, 0.1667, 0.0673], ["C", 0.6667, 0.5, 0.0673], ["C", 0.8333, 0.8333, 0.0673], ["C", 0.6667, 1.0, 0.0673], ["C", 0.8333, 0.3333, 0.0673], ["C", 0.0, 0.6667, 0.0673], ["C", 0.0, 0.1667, 0.0673], ["Si", 0.1667, 0.5, 0.1079], ["Si", 0.3333, 0.8333, 0.1079], ["Si", 0.1667, 1.0, 0.1079], ["Si", 0.3333, 0.3333, 0.1079], ["Si", 0.5, 0.6667, 0.1079], ["Si", 0.5, 0.1667, 0.1079], ["Si", 0.6667, 0.5, 0.1079], ["Si", 0.8333, 0.8333, 0.1079], ["Si", 0.6667, 1.0, 0.1079], ["Si", 0.8333, 0.3333, 0.1079], ["Si", 0.0, 0.6667, 0.1079], ["Si", 0.0, 0.1667, 0.1079], ["C", 0.1667, 0.6667, 0.1214], ["C", 0.3333, 0.0, 0.1214], ["C", 0.1667, 0.1667, 0.1214], ["C", 0.3333, 0.5, 0.1214], ["C", 0.5, 0.8333, 0.1214], ["C", 0.5, 0.3333, 0.1214], ["C", 0.6667, 0.6667, 0.1214], ["C", 0.8333, 0.0, 0.1214], ["C", 0.6667, 0.1667, 0.1214], ["C", 0.8333, 0.5, 0.1214], ["C", 0.0, 0.8333, 0.1214], ["C", 0.0, 0.3333, 0.1214], ["Si", 0.1667, 0.6667, 0.1619], ["Si", 0.3333, 0.0, 0.1619], ["Si", 0.1667, 0.1667, 0.1619], ["Si", 0.3333, 0.5, 0.1619], ["Si", 0.5, 0.8333, 0.1619], ["Si", 0.5, 0.3333, 0.1619], ["Si", 0.6667, 0.6667, 0.1619], ["Si", 0.8333, 0.0, 0.1619], ["Si", 0.6667, 0.1667, 0.1619], ["Si", 0.8333, 0.5, 0.1619], ["Si", 0.0, 0.8333, 0.1619], ["Si", 0.0, 0.3333, 0.1619], ["C", 1.0, 0.5, 0.1752], ["C", 0.1667, 0.8333, 0.1752], ["C", 0.0, 0.0, 0.1752], ["C", 0.1667, 0.3333, 0.1752], ["C", 0.3333, 0.6667, 0.1752], ["C", 0.3333, 0.1667, 0.1752], ["C", 0.5, 0.5, 0.1752], ["C", 0.6667, 0.8333, 0.1752], ["C", 0.5, 1.0, 0.1752], ["C", 0.6667, 0.3333, 0.1752], ["C", 0.8333, 0.6667, 0.1752], ["C", 0.8333, 0.1667, 0.1752], ["Si", 1.0, 0.5, 0.2158], ["Si", 0.1667, 0.8333, 0.2158], ["Si", 0.0, 0.0, 0.2158], ["Si", 0.1667, 0.3333, 0.2158], ["Si", 0.3333, 0.6667, 0.2158], ["Si", 0.3333, 0.1667, 0.2158], ["Si", 0.5, 0.5, 0.2158], ["Si", 0.6667, 0.8333, 0.2158], ["Si", 0.5, 1.0, 0.2158], ["Si", 0.6667, 0.3333, 0.2158], ["Si", 0.8333, 0.6667, 0.2158], ["Si", 0.8333, 0.1667, 0.2158], ["C", 0.1667, 0.6667, 0.2293], ["C", 0.3333, 0.0, 0.2293], ["C", 0.1667, 0.1667, 0.2293], ["C", 0.3333, 0.5, 0.2293], ["C", 0.5, 0.8333, 0.2293], ["C", 0.5, 0.3333, 0.2293], ["C", 0.6667, 0.6667, 0.2293], ["C", 0.8333, 0.0, 0.2293], ["C", 0.6667, 0.1667, 0.2293], ["C", 0.8333, 0.5, 0.2293], ["C", 0.0, 0.8333, 0.2293], ["C", 0.0, 0.3333, 0.2293], ["H", 0.1667, 0.6667, 0.2523], ["H", 0.3333, 0.0, 0.2523], ["H", 0.1667, 0.1667, 0.2523], ["H", 0.3333, 0.5, 0.2523], ["H", 0.5, 0.8333, 0.2523], ["H", 0.5, 0.3333, 0.2523], ["H", 0.6667, 0.6667, 0.2523], ["H", 0.8333, 0.0, 0.2523], ["H", 0.6667, 0.1667, 0.2523], ["H", 0.8333, 0.5, 0.2523], ["H", 0.0, 0.8333, 0.2523], ["H", 0.0, 0.3333, 0.2523], ["O", 0.8469, 0.1831, 0.6799], ["O", 0.0743, 0.0281, 0.8886], ["Pr", 0.3426, 0.617, 0.8457], ["Pr", 0.3648, 0.3618, 0.6556], ["O", 0.5805, 0.7778, 0.7329], ["Pr", 0.7294, 0.6797, 0.7415], ["O", 0.3796, 0.187, 0.9661], ["O", 0.4787, 0.2964, 0.9088], ["O", 0.2597, 0.8733, 0.8139], ["O", 0.4245, 0.1694, 0.7878], ["O", 0.8935, 0.3313, 0.7826], ["Y", 0.1612, 0.2098, 0.7253], ["O", 0.4544, 0.6142, 0.6746], ["O", 0.8187, 0.1633, 0.6213], ["Y", 0.3974, 0.8009, 0.652], ["O", 0.8281, 0.1605, 0.9646], ["O", 0.487, 0.9908, 0.6232], ["O", 0.6647, 0.3459, 0.6226], ["O", 0.6535, 0.8402, 0.6236], ["O", 0.9039, 0.1524, 0.8349], ["Y", 0.7382, 0.9626, 0.7049], ["Pr", 0.8846, 0.8154, 0.9266], ["O", 0.6823, 0.6846, 0.8418], ["Pr", 0.1682, 0.9722, 0.7813], ["Pr", 0.6618, 0.4139, 0.9438], ["O", 0.766, 0.9244, 0.9038], ["O", 0.3686, 0.0781, 0.8605], ["O", 0.7915, 0.7985, 0.6912], ["Pr", 0.1379, 0.8929, 0.8571], ["O", 0.7442, 0.8309, 0.7809], ["Y", 0.4784, 0.0492, 0.8227], ["O", 0.5227, 0.8664, 0.8355], ["O", 0.3173, 0.6478, 0.6207], ["O", 0.4948, 0.9886, 0.965], ["O", 0.8409, 0.6702, 0.6248], ["Y", 0.9168, 0.3335, 0.715], ["Y", 0.3592, 0.5927, 0.7174], ["O", 0.9971, 0.4901, 0.6229], ["O", 0.0867, 0.7768, 0.9027], ["O", 0.4511, 0.5911, 0.8894], ["Y", 0.2082, 0.0094, 0.6531], ["O", 0.7586, 0.5731, 0.906], ["Pr", 0.5636, 0.4797, 0.8701], ["Pr", 0.6498, 0.1804, 0.6532], ["O", 0.1475, 0.185, 0.7744], ["O", 0.6698, 0.2492, 0.8466], ["Pr", 0.7407, 0.9139, 0.8552], ["Y", 0.6578, 0.9836, 0.9367], ["Pr", 0.2157, 0.1479, 0.9309], ["Y", 0.9934, 0.3366, 0.9368], ["Y", 0.5534, 0.1576, 0.8885], ["O", 0.9114, 0.5852, 0.8404], ["Y", 0.9918, 0.1744, 0.647], ["Y", 0.3432, 0.5198, 0.9308], ["Pr", 0.6657, 0.2884, 0.7699], ["O", 0.6559, 0.5067, 0.7799], ["Y", 0.6762, 0.6974, 0.6499], ["O", 0.1722, 0.3367, 0.9641], ["Pr", 0.5015, 0.8104, 0.7781], ["O", 0.6776, 0.8315, 0.9639], ["O", 0.6701, 0.2311, 0.7237], ["O", 0.163, 0.8472, 0.9643], ["O", 0.7839, 0.2999, 0.9132], ["O", 0.5165, 0.5126, 0.6219], ["O", 0.0093, 0.0033, 0.6239], ["O", 0.9625, 0.4779, 0.9652], ["O", 0.3308, 0.1744, 0.6218], ["O", 0.6284, 0.0588, 0.7852], ["Pr", 0.8898, 0.0934, 0.7842], ["O", 0.202, 0.998, 0.7297], ["O", 0.9496, 0.5506, 0.6977], ["O", 0.1612, 0.8245, 0.6228], ["O", 0.0886, 0.4507, 0.8557], ["O", 0.5501, 0.9545, 0.6841], ["O", 0.8184, 0.6485, 0.9652], ["O", 0.0112, 0.0049, 0.9625], ["O", 0.3398, 0.6729, 0.9635], ["O", 0.1438, 0.4031, 0.7108], ["O", 0.3471, 0.3876, 0.8404], ["O", 0.9156, 0.1211, 0.7333], ["Pr", 0.4305, 0.0375, 0.7144], ["Y", 0.8281, 0.6929, 0.8089], ["O", 0.211, 0.8196, 0.678], ["O", 0.423, 0.1623, 0.6755], ["O", 0.4743, 0.946, 0.9077], ["Y", 0.0, 0.6374, 0.651], ["Pr", 0.385, 0.3829, 0.788], ["Pr", 0.9567, 0.5404, 0.8887], ["O", 0.159, 0.562, 0.9175], ["O", 0.9968, 0.9213, 0.8207], ["O", 0.3672, 0.5879, 0.7976], ["O", 0.1659, 0.3124, 0.9095], ["Pr", 0.1224, 0.239, 0.8618], ["O", 0.9618, 0.7469, 0.7599], ["O", 0.3056, 0.7672, 0.7371], ["O", 0.3874, 0.4186, 0.7361], ["Y", 0.2696, 0.7943, 0.9323], ["Y", 0.8935, 0.3622, 0.8286], ["Y", 0.1029, 0.7484, 0.7227], ["O", 0.1494, 0.1607, 0.6769], ["O", 0.177, 0.3327, 0.6231], ["O", 0.4976, 0.4946, 0.9635]]}, "definitions": "The barrier for holes is the channel's valence edge less the insulator's, and that for electrons is the insulator's conduction edge less the channel's. By our own rule, the glass's valence edge passes over one filled level for every 20 anions, which in oxides usually puts it 0.2 to 0.7 eV under the highest, and with nitrogen can put it further. Its conduction edge passes over up to as many empty levels that are spread over fewer than ten atoms.", "run_times": ["r²SCAN and HSE06 on the channel's crystal in our DFT code (8 atoms): 8 s on 16 vCPUs (Intel Xeon).", "melt, quench and vibrations of the glass with PET-MAD, 6 runs (95 atoms): 1,879 to 1,915 s each on 4 vCPUs (AMD EPYC).", "r²SCAN relaxation of the glass in our DFT code, 6 runs (95 atoms): 164 to 748 s each on 16 vCPUs (AMD EPYC, Intel Xeon).", "levels of the glass in our DFT code, once with HSE06 and twice with dielectric-dependent PBE0, 6 runs (95 atoms): 259 to 414 s each on 16 vCPUs (AMD EPYC).", "melt and quench of the insulator on the channel with PET-MAD, 10 runs (270 atoms): 901 to 5,745 s each on 16 vCPUs (AMD EPYC, Intel Xeon).", "r²SCAN relaxation of the stack in our DFT code, 10 runs (366 atoms): 202 to 767 s each on 16 vCPUs (AMD EPYC, Intel Xeon)."]}